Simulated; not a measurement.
{"series": "Wet etching by HF, with 3 further water molecules: Ge(SiH₃)–H, with H or F on the centre", "what_changes": "the number of F groups on the centre", "about": "These values are gathered from the members' own records, and the series may have further members that aren't given here. A pair of members is compared in the methods that have both. The methods disagree on it if two put it in opposite orders, each by more than any stated margin, and it's otherwise too close to tell if one is within that margin. Signs are counted likewise. A percentage is null where the mean size is within the margin. Agreement between methods doesn't show that they're right.", "quantities": [{"quantity": "the free-energy barrier at 25 °C, in kJ/mol, as the largest rise from the separate reactants, their complex or an intermediate", "methods_and_checks": ["Each cluster is a free molecule, whose name gives the bond that breaks after a dash, or as atoms 1 and 2 of its SMILES, and one step's rate isn't a film's etch rate. The functionals' values are def2-TZVPD single points by PySCF 2.15.1, in SMD water unless another continuum is named, on B3LYP-D4's structures, which a learned potential proposed, and with B3LYP-D4's vibrations. Any CCSD(T) is Psi4 1.11's DLPNO, with MP2's correction to the basis limit and ωB97M-V's solvation. The separate reactants are the cluster alone, and the etchant with its waters, each at 1 mol/L but for water, which is pure. Every method's barrier is along the path whose top is the lowest found by ωB97M-V, though it may start from a minimum beside that path, and every method's highest free energy is on that same path, which needn't be the lowest by the other methods. These calculations missed their check against measurements. ωB97M-V's barriers are 13 kJ/mol (17%) off on average for molecules in water, and order 49 of 53 clearly different pairs rightly, but its differences are about as far off as the measured ones are large. Against films' etch rates it's 27 kJ/mol (30%) off for Si, Ge and their compounds, and 44 (54%) too low for metals' oxides. It orders only 24 of 35 clear pairs of films rightly, and wrongly makes nitride faster than silica in dilute HF, and Ge slower than Si in H₂O₂."], "members": [{"member": "GeH₂(SiH₃)–H", "note": "Direct.", "ωB97M-V": 146.3, "PBE0-D3(BJ)": 141.8, "r²SCAN-D4": 130.1, "LC-ωPBE-D3(BJ)": 149.0, "CCSD(T)": 167.0, "ωB97M-V in C-PCM": 155.1}, {"member": "GeH(SiH₃)F–H", "note": "Associative.", "ωB97M-V": 125.9, "PBE0-D3(BJ)": 117.1, "r²SCAN-D4": 102.8, "LC-ωPBE-D3(BJ)": 128.7, "CCSD(T)": 146.5, "ωB97M-V in C-PCM": 131.6}, {"member": "Ge(SiH₃)F₂–H", "note": "Associative.", "ωB97M-V": 118.9, "PBE0-D3(BJ)": 111.9, "r²SCAN-D4": 93.5, "LC-ωPBE-D3(BJ)": 126.6, "CCSD(T)": 134.5, "ωB97M-V in C-PCM": 119.8}], "agreement": {"margin": 4.0, "all methods": {"on_each_member's_sign": {"agree": 3, "disagree": 0}, "on_each_pair's_order": {"agree": 2, "disagree": 0, "too_close_to_tell": 1}}, "PBE0-D3(BJ) against ωB97M-V": {"on_each_member's_sign": {"agree": 3, "disagree": 0}, "on_each_pair's_order": {"agree": 3, "disagree": 0}, "mean_difference": -6.77, "mean_absolute_difference_as_percent_of_the_mean_size": 5.2, "mean_absolute_difference_in_changes_between_members_as_percent_of_their_mean_size": 15.7}, "r²SCAN-D4 against ωB97M-V": {"on_each_member's_sign": {"agree": 3, "disagree": 0}, "on_each_pair's_order": {"agree": 3, "disagree": 0}, "mean_difference": -21.6, "mean_absolute_difference_as_percent_of_the_mean_size": 16.5, "mean_absolute_difference_in_changes_between_members_as_percent_of_their_mean_size": 33.6}, "LC-ωPBE-D3(BJ) against ωB97M-V": {"on_each_member's_sign": {"agree": 3, "disagree": 0}, "on_each_pair's_order": {"agree": 2, "disagree": 0, "too_close_to_tell": 1}, "mean_difference": 4.4, "mean_absolute_difference_as_percent_of_the_mean_size": 3.4, "mean_absolute_difference_in_changes_between_members_as_percent_of_their_mean_size": 18.2}, "CCSD(T) against ωB97M-V": {"on_each_member's_sign": {"agree": 3, "disagree": 0}, "on_each_pair's_order": {"agree": 3, "disagree": 0}, "mean_difference": 19.0, "mean_absolute_difference_as_percent_of_the_mean_size": 14.5, "mean_absolute_difference_in_changes_between_members_as_percent_of_their_mean_size": 18.6}, "ωB97M-V in C-PCM against ωB97M-V": {"on_each_member's_sign": {"agree": 3, "disagree": 0}, "on_each_pair's_order": {"agree": 3, "disagree": 0}, "mean_difference": 5.13, "mean_absolute_difference_as_percent_of_the_mean_size": 3.9, "mean_absolute_difference_in_changes_between_members_as_percent_of_their_mean_size": 28.8}}}, {"quantity": "the path's highest free energy above the separate reactants at 25 °C, in kJ/mol", "methods_and_checks": ["Each cluster is a free molecule, whose name gives the bond that breaks after a dash, or as atoms 1 and 2 of its SMILES, and one step's rate isn't a film's etch rate. The functionals' values are def2-TZVPD single points by PySCF 2.15.1, in SMD water unless another continuum is named, on B3LYP-D4's structures, which a learned potential proposed, and with B3LYP-D4's vibrations. Any CCSD(T) is Psi4 1.11's DLPNO, with MP2's correction to the basis limit and ωB97M-V's solvation. The separate reactants are the cluster alone, and the etchant with its waters, each at 1 mol/L but for water, which is pure. Every method's barrier is along the path whose top is the lowest found by ωB97M-V, though it may start from a minimum beside that path, and every method's highest free energy is on that same path, which needn't be the lowest by the other methods. These calculations missed their check against measurements. ωB97M-V's barriers are 13 kJ/mol (17%) off on average for molecules in water, and order 49 of 53 clearly different pairs rightly, but its differences are about as far off as the measured ones are large. Against films' etch rates it's 27 kJ/mol (30%) off for Si, Ge and their compounds, and 44 (54%) too low for metals' oxides. It orders only 24 of 35 clear pairs of films rightly, and wrongly makes nitride faster than silica in dilute HF, and Ge slower than Si in H₂O₂."], "members": [{"member": "GeH₂(SiH₃)–H", "ωB97M-V": 146.3, "PBE0-D3(BJ)": 141.8, "r²SCAN-D4": 130.1, "LC-ωPBE-D3(BJ)": 149.0, "CCSD(T)": 167.0, "ωB97M-V in C-PCM": 155.1}, {"member": "GeH(SiH₃)F–H", "ωB97M-V": 125.9, "PBE0-D3(BJ)": 117.1, "r²SCAN-D4": 102.8, "LC-ωPBE-D3(BJ)": 128.7, "CCSD(T)": 146.5, "ωB97M-V in C-PCM": 131.6}, {"member": "Ge(SiH₃)F₂–H", "ωB97M-V": 118.9, "PBE0-D3(BJ)": 111.9, "r²SCAN-D4": 93.5, "LC-ωPBE-D3(BJ)": 126.6, "CCSD(T)": 134.5, "ωB97M-V in C-PCM": 119.8}], "agreement": {"margin": 4.0, "all methods": {"on_each_member's_sign": {"agree": 3, "disagree": 0}, "on_each_pair's_order": {"agree": 2, "disagree": 0, "too_close_to_tell": 1}}, "PBE0-D3(BJ) against ωB97M-V": {"on_each_member's_sign": {"agree": 3, "disagree": 0}, "on_each_pair's_order": {"agree": 3, "disagree": 0}, "mean_difference": -6.77, "mean_absolute_difference_as_percent_of_the_mean_size": 5.2, "mean_absolute_difference_in_changes_between_members_as_percent_of_their_mean_size": 15.7}, "r²SCAN-D4 against ωB97M-V": {"on_each_member's_sign": {"agree": 3, "disagree": 0}, "on_each_pair's_order": {"agree": 3, "disagree": 0}, "mean_difference": -21.6, "mean_absolute_difference_as_percent_of_the_mean_size": 16.5, "mean_absolute_difference_in_changes_between_members_as_percent_of_their_mean_size": 33.6}, "LC-ωPBE-D3(BJ) against ωB97M-V": {"on_each_member's_sign": {"agree": 3, "disagree": 0}, "on_each_pair's_order": {"agree": 2, "disagree": 0, "too_close_to_tell": 1}, "mean_difference": 4.4, "mean_absolute_difference_as_percent_of_the_mean_size": 3.4, "mean_absolute_difference_in_changes_between_members_as_percent_of_their_mean_size": 18.2}, "CCSD(T) against ωB97M-V": {"on_each_member's_sign": {"agree": 3, "disagree": 0}, "on_each_pair's_order": {"agree": 3, "disagree": 0}, "mean_difference": 19.0, "mean_absolute_difference_as_percent_of_the_mean_size": 14.5, "mean_absolute_difference_in_changes_between_members_as_percent_of_their_mean_size": 18.6}, "ωB97M-V in C-PCM against ωB97M-V": {"on_each_member's_sign": {"agree": 3, "disagree": 0}, "on_each_pair's_order": {"agree": 3, "disagree": 0}, "mean_difference": 5.13, "mean_absolute_difference_as_percent_of_the_mean_size": 3.9, "mean_absolute_difference_in_changes_between_members_as_percent_of_their_mean_size": 28.8}}}, {"quantity": "the free energy of the whole reaction with the neutral reagent, between separate molecules with no explicit water at 25 °C, in kJ/mol", "methods_and_checks": ["Each cluster is a free molecule, whose name gives the bond that breaks after a dash, or as atoms 1 and 2 of its SMILES, and one step's rate isn't a film's etch rate. The functionals' values are def2-TZVPD single points by PySCF 2.15.1, in SMD water unless another continuum is named, on B3LYP-D4's structures, which a learned potential proposed, and with B3LYP-D4's vibrations. Any CCSD(T) is Psi4 1.11's DLPNO, with MP2's correction to the basis limit and ωB97M-V's solvation. The separate reactants are the cluster alone, and the etchant with its waters, each at 1 mol/L but for water, which is pure.", "Against eight measured equilibria, ωB97M-V's net reactions are 28 kJ/mol (109%) too favourable for the four in which HF replaces a borate's OH, and 6 (47%) off on average for the rest.", "Against the NBS tables (Wagman et al., J. Phys. Chem. Ref. Data 11, Suppl. 2, 1982), ωB97M-V in SMD hydrates a lone HF 14 kJ/mol (43%) too weakly, and a water 4 kJ/mol (16%) too strongly, which by itself makes the side with HF too high."], "members": [{"member": "GeH₂(SiH₃)–H", "ωB97M-V": -25.3, "PBE0-D3(BJ)": -16.9, "r²SCAN-D4": -29.1, "LC-ωPBE-D3(BJ)": -20.6, "CCSD(T)": -17.2, "ωB97M-V in C-PCM": -25.4}, {"member": "GeH(SiH₃)F–H", "ωB97M-V": -44.3, "PBE0-D3(BJ)": -36.2, "r²SCAN-D4": -51.0, "LC-ωPBE-D3(BJ)": -39.1, "CCSD(T)": -37.8, "ωB97M-V in C-PCM": -46.0}, {"member": "Ge(SiH₃)F₂–H", "ωB97M-V": -42.7, "PBE0-D3(BJ)": -34.5, "r²SCAN-D4": -50.6, "LC-ωPBE-D3(BJ)": -36.8, "CCSD(T)": -37.4, "ωB97M-V in C-PCM": -47.6}], "agreement": {"margin": 4.0, "all methods": {"on_each_member's_sign": {"agree": 3, "disagree": 0}, "on_each_pair's_order": {"agree": 2, "disagree": 0, "too_close_to_tell": 1}}, "PBE0-D3(BJ) against ωB97M-V": {"on_each_member's_sign": {"agree": 3, "disagree": 0}, "on_each_pair's_order": {"agree": 2, "disagree": 0, "too_close_to_tell": 1}, "mean_difference": 8.23, "mean_absolute_difference_as_percent_of_the_mean_size": 22.0, "mean_absolute_difference_in_changes_between_members_as_percent_of_their_mean_size": 1.6}, "r²SCAN-D4 against ωB97M-V": {"on_each_member's_sign": {"agree": 3, "disagree": 0}, "on_each_pair's_order": {"agree": 2, "disagree": 0, "too_close_to_tell": 1}, "mean_difference": -6.13, "mean_absolute_difference_as_percent_of_the_mean_size": 16.4, "mean_absolute_difference_in_changes_between_members_as_percent_of_their_mean_size": 21.6}, "LC-ωPBE-D3(BJ) against ωB97M-V": {"on_each_member's_sign": {"agree": 3, "disagree": 0}, "on_each_pair's_order": {"agree": 2, "disagree": 0, "too_close_to_tell": 1}, "mean_difference": 5.27, "mean_absolute_difference_as_percent_of_the_mean_size": 14.1, "mean_absolute_difference_in_changes_between_members_as_percent_of_their_mean_size": 6.3}, "CCSD(T) against ωB97M-V": {"on_each_member's_sign": {"agree": 3, "disagree": 0}, "on_each_pair's_order": {"agree": 2, "disagree": 0, "too_close_to_tell": 1}, "mean_difference": 6.63, "mean_absolute_difference_as_percent_of_the_mean_size": 17.7, "mean_absolute_difference_in_changes_between_members_as_percent_of_their_mean_size": 14.7}, "ωB97M-V in C-PCM against ωB97M-V": {"on_each_member's_sign": {"agree": 3, "disagree": 0}, "on_each_pair's_order": {"agree": 2, "disagree": 0, "too_close_to_tell": 1}, "mean_difference": -2.23, "mean_absolute_difference_as_percent_of_the_mean_size": 6.0, "mean_absolute_difference_in_changes_between_members_as_percent_of_their_mean_size": 25.3}}}]}